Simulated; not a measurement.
{"formula": "C4H7I2NS2", "space_group": "Cc", "property": "spin–orbit splittings at the band edges", "method": {"name": "r²SCAN with spin–orbit coupling", "program": "dft", "known_error": "In our tests on 11 semiconductors with no atom heavier than tellurium, r²SCAN's split-off energies were typically 5% under the measured ones (in Carrier and Wei, arXiv:cond-mat/0403409), while its gaps are usually too narrow, and its spin splittings have had only one test against measurement (Sakano et al., arXiv:1205.3005)."}, "notes": ["The bands, and so the gap, were made self-consistent with spin–orbit coupling, with no atom moved.", "Coordinates of k are in the reciprocal axes of the conventional cell.", "The remaining notes are on the crystal's structure and ground state.", "In a crystal of molecules, the gap in r²SCAN+rVV10 was typically 35 to 45% narrower than by G₀W₀ in our tests.", "With spin–orbit coupling a gap in r²SCAN+rVV10 is usually too narrow, so it needn't be nearer the real one than the gap without."], "values": {"r²SCAN_gap_without_the_coupling_eV": 2.51, "r²SCAN_gap_with_the_coupling_eV": 2.26, "valence_top_at": "near k = (1, 0.39, 0)", "conduction_bottom_at": "near k = (0.67, 0, 0)", "valence_spin_splitting_meV": 52, "conduction_spin_splitting_meV": 22, "conduction_spin_splitting_coefficient_α_eV_Å": 0.09}, "structure": {"cell": {"a": 16.003, "b": 5.895, "c": 12.451, "beta": 126.79}, "sites": [["C", "4a", 0, 0.0565, 0], ["C", "4a", 0.0287, 0.2048, 0.1171], ["C", "4a", 0.3782, 0.1443, 0.3886], ["C", "4a", 0.4079, 0.3873, 0.2541], ["H", "4a", 0.0401, 0.1088, 0.1994], ["H", "4a", 0.0685, 0.0201, 0.0035], ["H", "4a", 0.0981, 0.3062, 0.1548], ["H", "4a", 0.3355, 0.3152, 0.1683], ["H", "4a", 0.4028, 0.4278, 0.7479], ["H", "4a", 0.4733, 0.3293, 0.2549], ["H", "4a", 0.4641, 0.3954, 0.9963], ["N", "4a", 0.425, 0.3168, 0.3773], ["S", "4a", 0.2889, 0.0206, 0.7553], ["S", "4a", 0.4194, 0.0998, 0.5514], ["I", "4a", 0.1278, 0.4246, 0.4534], ["I", "4a", 0.2154, 0.2859, 0.8527]], "relaxed_in": "r²SCAN+rVV10", "starting_structure": "a measured one from the Crystallography Open Database"}, "ground_state": {"method": "r²SCAN+rVV10", "program": "dft", "energy_above_hull_meV_per_atom": 154, "magnetic_order": "none"}, "notes_on_the_results": {"notes": ["Without the coupling, the valence edge at the zone-boundary point k = (0.5, 0.5, −0.5) has three levels within 215 meV. With it, the second pair of levels there lies 100 meV lower than the first, and the third 456 meV lower. The closest fit to one threefold level has a split-off energy of 375 meV. That doesn't count as a value, since without the coupling another level lies only 122 meV beyond them, and may be among those pairs.", "Without the coupling, the conduction edge isn't a threefold level that lies clear of the other bands, so it gets no split-off energy.", "Spins at the valence edge: the band's two branches lie 52 meV apart, with their spins along [1 0 −1]. The edge is a valley away from the k-points at which time reversal makes them meet, so it has no linear coefficient. Of such points the band comes nearest to the edge at the zone-boundary point k = (0.5, 0.5, 0), 15 meV lower, near which its branches part by 2αk, with α of 0.25 eV Å roughly along [0 3 1], 0.07 roughly along [0 1 −1], and next to nothing at right angles to both.", "Spins at the conduction edge: the band's two branches lie 22 meV apart. The edge lies 0.163 Å⁻¹ from the zone-boundary point k = (1, 0, 0), where time reversal makes them meet, and 11 meV lower than the band there. Near that point they part by 2αk, with a linear coefficient α of 0.09 eV Å along [1 0 0] and next to nothing across it. The spins keep mostly to one axis, along [0 1 0]. Their component along it makes up 97% of their squared length, with each direction of k weighted by its splitting squared. Rashba's pattern makes up 36% of the spins' squared length, with the same weights.", "The remaining notes are on the crystal's structure and ground state.", "Its volume ends 6% smaller than in the measured structure from which it began. The calculation leaves out thermal and zero-point expansion."]}, "run_times": {"this_property": ["r²SCAN single point (32 atoms, 24 k-points): 32 s on 4 vCPUs (Intel Xeon).", "r²SCAN single point (32 atoms, 108 k-points): 31 s on 16 vCPUs (Intel Xeon).", "r²SCAN single point with band energies, 2 runs (32 atoms, 24 k-points): 36 s (bands at 65 k-points) and 43 s (bands at 76 k-points) on 16 vCPUs (Intel Xeon).", "r²SCAN+SOC single point with band energies (32 atoms, 24 k-points, with a search for the band edges over many further k-points): 2.5 min on 16 vCPUs (Intel Xeon).", "Together these used 72 vCPU-minutes."]}}